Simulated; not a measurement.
{"formula": "Cd3BeTe4", "space_group": "I-42m", "property": "electronic permittivity and Born charges", "method": {"name": "HSE06 perturbation theory, with the ions held, on the structure from r²SCAN+rVV10", "program": "dft", "known_error": "In our tests of HSE06 on 19 crystals without moments, the electronic permittivity was typically 2% from the measured one, and at worst 35% too low."}, "notes": ["Those differ slightly, which adds to the error of any difference between the runs, and can by itself fail a check.", "The indices and the reflectance, at normal incidence, hold well below the gap and above the vibrations, and the polarisability is by Clausius and Mossotti's relation. A single permittivity is a mean over directions, and the single index and the reflectance follow from the mean electronic permittivity. The principal indices are listed lowest first, and the birefringence is their spread.", "Tensors have x along a and y in the plane of a and b, and a Born tensor is that of the atom at its site's listed position, with a row for each direction of the field. An element's sites are numbered in the structure's order.", "The structure's stability wasn't tested in HSE06.", "The values leave out spin–orbit coupling.", "The remaining notes are on the crystal's structure and ground state.", "The gap in r²SCAN+rVV10 is typically 20 to 30% too narrow, by our tests.", "With spin–orbit coupling a gap in r²SCAN+rVV10 is usually too narrow, so it needn't be nearer the real one than the gap without."], "caution": "Some of these results are doubtful; see the notes after them.", "structure": {"cell": {"a": 6.305, "c": 12.496}, "sites": [["Cd", "2a", 0, 0, 0], ["Cd", "4d", 0, 0.5, 0.25], ["Be", "2b", 0, 0, 0.5], ["Te", "8i", 0.2248, 0.2248, 0.3857]], "relaxed_in": "r²SCAN+rVV10", "starting_structure": "a calculated one from the Alexandria database"}, "values": {"electronic_permittivity": 7.09, "refractive_index": 2.66, "principal_refractive_indices": [2.647, 2.672, 2.672], "birefringence": 0.025, "reflectance_below_the_gap": 0.206, "electronic_polarisability_Å3_per_formula_unit": 39.7, "electronic_permittivity_tensor": [[7.14, 0, 0], [0, 7.14, 0], [0, 0, 7.0]], "born_charges_e": [{"site": "Cd1", "mean": 2.21, "tensor": [[2.39, 0, 0], [0, 2.39, 0], [0, 0, 1.84]]}, {"site": "Cd2", "mean": 2.17, "tensor": [[2.1, -0.11, 0], [0.11, 2.1, 0], [0, 0, 2.32]]}, {"site": "Be", "mean": 1.6, "tensor": [[1.63, 0, 0], [0, 1.63, 0], [0, 0, 1.54]]}, {"site": "Te", "mean": -2.04, "tensor": [[-2.05, -0.11, 0.16], [-0.11, -2.05, 0.16], [0.1, 0.1, -2.01]]}]}, "ground_state": {"method": "r²SCAN+rVV10", "program": "dft", "energy_above_hull_meV_per_atom": 15, "magnetic_order": "none"}, "notes_on_the_results": {"notes": ["The field's k-mesh was a little too coarse. So HSE06's response is corrected by two thirds of the change that r²SCAN shows from that mesh to a converged one, since HSE06's electronic permittivity changed by about that share in our tests. Uncorrected, the mean electronic permittivity is 6.97."]}, "run_times": {"this_property": ["HSE06 single point (8 atoms, 16 k-points): 18 s on 16 vCPUs (AMD EPYC).", "HSE06 DFPT permittivity and Born charges with their ground state (8 atoms, 16 k-points): 6.2 min on 16 vCPUs (AMD EPYC).", "HSE06 DFPT permittivity and Born charges with their ground state (8 atoms, 75 k-points): 22 min on 32 vCPUs (Intel Xeon).", "r²SCAN DFPT permittivity and Born charges with their ground state (8 atoms, 16 k-points): 79 s on 4 vCPUs (AMD EPYC).", "r²SCAN DFPT permittivity and Born charges with their ground state (8 atoms, 75 k-points): 87 s on 16 vCPUs (AMD EPYC).", "r²SCAN DFPT permittivity and Born charges with their ground state (8 atoms, 75 k-points, 6×6×6 k-mesh for the density and further k-points of its own for the field's response): 26 s on 16 vCPUs (AMD EPYC).", "Together these used 14 vCPU-hours."]}}